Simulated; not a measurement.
{"formula": "TaNbAl6", "space_group": "P4/mmm", "property": "Bader charges", "method": {"name": "r²SCAN, with Bader's analysis of the density", "program": "our DFT code", "known_error": "In our tests on over 100 crystals, our DFT code's and VASP's mean charges of an element differed by 0.01 e in the median, and by about 0.3 e at most, in perchlorates, where our DFT code's match a calculation with all the electrons."}, "notes": ["Sites are numbered by element in the order of the structure's list, and are given only where an element's atoms differ by 0.05 e or more.", "A Bader charge is not an oxidation state: in a salt it's usually smaller, and in an alloy it also counts how the atoms share the space.", "Our own script averages the atoms' charges, and gives any maximum of the density on a bond between two like atoms of a non-metal or metalloid to those atoms.", "Electrons between the atoms, as in an electride, count as an atom's unless the density has a maximum there.", "The values leave out spin–orbit coupling."], "values": {"mean_charges_e": {"Ta": -1.22, "Nb": -0.61, "Al": 0.31}, "charges_of_unlike_sites_e": {"Al1": 0.3, "Al2": 0.44, "Al3": 0.27}, "mean_basin_volumes_Å3": {"Ta": 24.0, "Nb": 20.9, "Al": 13.4}}, "structure": {"cell": {"a": 3.835, "c": 8.542}, "sites": [["Ta", "1a", 0, 0, 0], ["Nb", "1d", 0.5, 0.5, 0.5], ["Al", "1b", 0, 0, 0.5], ["Al", "1c", 0.5, 0.5, 0], ["Al", "4i", 0, 0.5, 0.2491]], "relaxed_in": "r²SCAN", "starting_structure": "a calculated one from the Materials Project"}, "ground_state": {"method": "r²SCAN", "program": "our DFT code", "energy_above_hull_meV_per_atom": 0, "magnetic_order": "none"}, "run_times": {"this_property": ["Our DFT code, r²SCAN single point with Bader charges (8 atoms, 648 k-points): 43 s on 4 vCPUs (AMD EPYC)."]}}